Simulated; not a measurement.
{"formula": "PbGa2HfCl8", "space_group": "P2/m", "property": "electric field gradients and quadrupole couplings", "method": {"name": "r²SCAN+rVV10", "program": "dft", "known_error": "In our tests on 74 crystals, 83 quadrupole couplings of various elements lay typically 10% from the measured ones, and within 25% four times in five, though small ones can be far off."}, "notes": ["The gradients are for atoms at rest. Vzz is the tensor's principal value of largest size. A coupling is the size of eQVzz/h, for the isotope's tabulated quadrupole moment Q (Stone, IAEA, INDC(NDS)-0833, 2021). A site's number counts its element's sites in the structure's order.", "Spin–orbit coupling is left out, which can move the gradients at and beside Pb and Hf. In our tests it moved some heavy elements' by next to nothing, and Bi's in Bi₂Se₃ by over half.", "We haven't compared a gradient at Pb with measurement, so the known error doesn't cover it.", "The remaining notes are on the crystal's structure and ground state.", "The gap of a halide in r²SCAN+rVV10 is typically 25 to 35% too narrow, by our tests.", "With spin–orbit coupling a gap in r²SCAN+rVV10 is usually too narrow, so it needn't be nearer the real one than the gap without."], "caution": "Some of these results are doubtful; see the notes after them.", "values": {"sites": {"Pb": {"Vzz_1e21_V_per_m2": 15.8, "asymmetry": 0.82}, "Ga": {"Vzz_1e21_V_per_m2": 4.45, "asymmetry": 0.43, "isotope": "69Ga", "quadrupole_coupling_size_MHz": 18.4, "highest_NQR_line_MHz": 9.47}, "Hf": {"Vzz_1e21_V_per_m2": -19.6, "asymmetry": 0.11, "isotope": "177Hf", "quadrupole_coupling_size_MHz": 1595, "highest_NQR_line_MHz": 341}, "Cl1": {"Vzz_1e21_V_per_m2": 5.74, "asymmetry": 0.83, "Vzz_axis": "towards a neighbouring Pb", "isotope": "35Cl", "quadrupole_coupling_size_MHz": 11.3, "highest_NQR_line_MHz": 6.29}, "Cl2": {"Vzz_1e21_V_per_m2": 5.46, "asymmetry": 0.44, "Vzz_axis": "towards a neighbouring Hf", "isotope": "35Cl", "quadrupole_coupling_size_MHz": 10.8, "highest_NQR_line_MHz": 5.56}, "Cl3": {"Vzz_1e21_V_per_m2": -8.05, "asymmetry": 0.43, "Vzz_axis": "at 88° to its shortest bond (to Hf)", "isotope": "35Cl", "quadrupole_coupling_size_MHz": 15.9, "highest_NQR_line_MHz": 8.2}}}, "structure": {"cell": {"a": 6.758, "b": 8.192, "c": 6.412, "beta": 93.71}, "sites": [["Pb", "1a", 0, 0, 0], ["Ga", "2l", 0.5, 0.248, 0.5], ["Hf", "1b", 0, 0.5, 0], ["Cl", "2m", 0.2523, 0, 0.3747], ["Cl", "2n", 0.1834, 0.5, 0.3333], ["Cl", "4o", 0.2247, 0.2847, 0.8779]], "relaxed_in": "r²SCAN+rVV10", "starting_structure": "a calculated one from the Alexandria database"}, "ground_state": {"method": "r²SCAN+rVV10", "program": "dft", "energy_above_hull_meV_per_atom": 99, "magnetic_order": "none"}, "notes_on_the_results": {"notes": ["By Löwdin's projections, Cl1's p orbital along the axis of Vzz holds 1.73 electrons, and the two across it 1.85 each on average; Cl2's p orbital along the axis of Vzz holds 1.72 electrons, and the two across it 1.83 each on average; Cl3's p orbital along the axis of Vzz holds 1.89 electrons, and the two across it 1.75 each on average. These counts move charge from anions to cations, so they compare only between sites with like neighbours, and to about 0.03 electron. In our tests an imbalance of under 0.2 electron followed the gradient poorly.", "Where the asymmetry is near 1, Vzz's sign and axis say little."]}, "run_times": {"this_property": ["r²SCAN+rVV10 single point with electric field gradients (12 atoms, 108 k-points): 12 s on 16 vCPUs (Intel Xeon).", "r²SCAN+rVV10 single point (12 atoms, 108 k-points): 18 s on 16 vCPUs (Intel Xeon).", "Together these used 8.0 vCPU-minutes."]}}